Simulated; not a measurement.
{"formula": "La4Sb3N2", "space_group": "C2/m", "property": "electric field gradients and quadrupole couplings", "method": {"name": "r²SCAN+rVV10", "program": "dft", "known_error": "In our tests on 74 crystals, 83 quadrupole couplings of various elements lay typically 10% from the measured ones, and within 25% four times in five, though small ones can be far off."}, "notes": ["The gradients are for atoms at rest. Vzz is the tensor's principal value of largest size. A coupling is the size of eQVzz/h, for the isotope's tabulated quadrupole moment Q (Stone, IAEA, INDC(NDS)-0833, 2021). A site's number counts its element's sites in the structure's order.", "Spin–orbit coupling is left out, which can move the gradients at and beside Sb. In our tests it moved some heavy elements' by next to nothing, and Bi's in Bi₂Se₃ by over half."], "caution": "Some of these results are doubtful; see the notes after them.", "structure": {"cell": {"a": 14.603, "b": 4.323, "c": 10.299, "beta": 125.38}, "sites": [["La", "4i", 0.1221, 0, 0.3941], ["La", "4i", 0.305, 0, 0.8471], ["Sb", "2a", 0, 0, 0], ["Sb", "4i", 0.4136, 0, 0.3384], ["N", "4i", 0.3039, 0, 0.638]], "relaxed_in": "r²SCAN+rVV10", "starting_structure": "a calculated one from the Alexandria database"}, "values": {"sites": {"La1": {"Vzz_1e21_V_per_m2": 12.9, "asymmetry": 0.11, "isotope": "139La", "quadrupole_coupling_size_MHz": 64.5, "highest_NQR_line_MHz": 13.8}, "La2": {"Vzz_1e21_V_per_m2": -6.33, "asymmetry": 0.53, "isotope": "139La", "quadrupole_coupling_size_MHz": 31.6, "highest_NQR_line_MHz": 6.56}, "Sb1": {"Vzz_1e21_V_per_m2": 6.18, "asymmetry": 0.4, "Vzz_axis": "at 55° to its shortest bond (to La)", "isotope": "121Sb", "quadrupole_coupling_size_MHz": 81.1, "highest_NQR_line_MHz": 23.6}, "Sb2": {"Vzz_1e21_V_per_m2": 32.2, "asymmetry": 0.51, "Vzz_axis": "towards a neighbouring Sb", "isotope": "121Sb", "quadrupole_coupling_size_MHz": 423, "highest_NQR_line_MHz": 121}, "N": {"Vzz_1e21_V_per_m2": -1.41, "asymmetry": 0.73, "isotope": "14N", "quadrupole_coupling_size_MHz": 0.699, "highest_NQR_line_MHz": 0.651}}}, "ground_state": {"method": "r²SCAN+rVV10", "program": "dft", "energy_above_hull_meV_per_atom": 88, "magnetic_order": "none"}, "notes_on_the_results": {"notes": ["By Löwdin's projections, Sb1's p orbital along the axis of Vzz holds 1.33 electrons, and the two across it 1.27 each on average; Sb2's p orbital along the axis of Vzz holds 0.98 electrons, and the two across it 1.34 each on average. These counts move charge from anions to cations, so they compare only between sites with like neighbours, and to about 0.03 electron. In our tests such counts followed large changes of a gradient, but not always those of about 10%.", "At La1, La2 and N, a coarser mesh of k-points may change the gradient by up to a quarter, or by 0.04 × 10²¹ V/m² where it is small."]}, "run_times": {"this_property": ["r²SCAN+rVV10 single point with electric field gradients, 2 runs (9 atoms): 32 s (756 k-points) and 58 s (1,440 k-points) on 16 vCPUs.", "r²SCAN+rVV10 single point (9 atoms, 375 k-points): 20 s on 16 vCPUs (AMD EPYC).", "Together these used 29 vCPU-minutes."]}}